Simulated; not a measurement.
{"formula": "Zr4MoPd3", "space_group": "P4/mmm", "property": "electric field gradients and quadrupole couplings", "method": {"name": "r²SCAN", "program": "our DFT code", "known_error": "In our tests on 74 crystals, 83 quadrupole couplings of various elements lay typically 10% from the measured ones, and within 25% four times in five, though small ones can be far off."}, "notes": ["The gradients are for atoms at rest. Vzz is the tensor's principal value of largest size. A coupling is the size of eQVzz/h, for the isotope's tabulated quadrupole moment Q (Stone, IAEA, INDC(NDS)-0833, 2021). A site's number counts its element's sites in the structure's order."], "caution": "Some of these results are doubtful; see the notes after them.", "values": {"sites": {"Zr1": {"Vzz_1e21_V_per_m2": 1.44, "asymmetry": 0.0, "isotope": "91Zr", "quadrupole_coupling_size_MHz": 6.15, "highest_NQR_line_MHz": 1.84}, "Zr2": {"Vzz_1e21_V_per_m2": 0.06, "asymmetry": 0.0, "isotope": "91Zr", "quadrupole_coupling_size_MHz": 0.238, "highest_NQR_line_MHz": 0.071}, "Mo": {"Vzz_1e21_V_per_m2": 10.1, "asymmetry": 0.0, "Vzz_axis": "along c", "isotope": "95Mo", "quadrupole_coupling_size_MHz": 5.35, "highest_NQR_line_MHz": 1.61}, "Pd1": {"Vzz_1e21_V_per_m2": null}, "Pd2": {"Vzz_1e21_V_per_m2": -5.15, "asymmetry": 0.0, "isotope": "105Pd", "quadrupole_coupling_size_MHz": 82.2, "highest_NQR_line_MHz": 24.7}}}, "structure": {"cell": {"a": 3.318, "c": 13.503}, "sites": [["Zr", "2g", 0, 0, 0.1188], ["Zr", "2g", 0, 0, 0.3744], ["Mo", "1c", 0.5, 0.5, 0], ["Pd", "1d", 0.5, 0.5, 0.5], ["Pd", "2h", 0.5, 0.5, 0.2482]], "relaxed_in": "r²SCAN", "starting_structure": "a calculated one from the Alexandria database"}, "ground_state": {"method": "r²SCAN", "program": "our DFT code", "energy_above_hull_meV_per_atom": 64, "magnetic_order": "none"}, "notes_on_the_results": {"notes": ["In 10²¹ V/m², Vzz comes out as +0.11 (asymmetry 0.00) at Pd1. That isn't given as a value, since it changes much with the k-points.", "By Löwdin's projections, Mo's d orbitals hold 5.53 electrons, and dxy + dx²−y² − (dxz + dyz)/2 − dz² is −0.06, with z along the axis of Vzz. These counts move charge from anions to cations, so they compare only between sites with like neighbours, and to about 0.03 electron. A positive imbalance makes Vzz more positive, but uneven p orbitals, which aren't counted, often outweigh it.", "The gradient at Pd2 is what is left of large parts that cancel. In our repeats of gradients over 0.3 × 10²¹ V/m² that passed our other checks, our DFT code's and VASP's sizes differed by over a quarter at 3 of 36 sites of Pd and 12 of 55 of Pt.", "At Zr1, Zr2 and Pd2, a coarser mesh of k-points may change the gradient by up to a quarter, or by 0.04 × 10²¹ V/m² where it is small."]}, "run_times": {"this_property": ["Our DFT code, r²SCAN single point with electric field gradients (8 atoms, 2,592 k-points): 15 s on 16 vCPUs (AMD EPYC).", "Our DFT code, r²SCAN single point with electric field gradients (8 atoms, 1,350 k-points): 35 s on 4 vCPUs (AMD EPYC).", "Our DFT code, r²SCAN single point (8 atoms, 576 k-points): 21 s on 4 vCPUs (AMD EPYC).", "Together these used 7.7 vCPU-minutes."]}}